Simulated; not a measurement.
{"formula": "Cs2MgNp2S6", "space_group": "C2/m", "property": "Mössbauer parameters", "of": {"nucleus": "237Np"}, "method": {"name": "r²SCAN+rVV10", "program": "dft", "known_error": "In our tests its isomer shifts missed 6 measured ones by 6 mm/s on average, of a range of 92."}, "notes": ["The parameters are for atoms at rest. They are calculated with harder PAW data than usual. Velocities are for the γ ray of 59.54 keV. The coupling is eQVzz, for the ground level's tabulated quadrupole moment Q of +3886 mb (Stone, IAEA, INDC(NDS)-0833, 2021).", "The isomer shift is against NpAl₂, from the density at the nucleus by a straight line that is fitted to the measured shifts of 6 sites. So few sites, of which only one is in a metal, make the known error itself unsure. The one of Np(VI) was missed by 16 mm/s when it was left out of the fit. We haven't compared this nucleus's calculated couplings with measured ones.", "Spin–orbit coupling is left out, which can move the gradients at and beside Np. In our tests it moved some heavy elements' by next to nothing, and Bi's in Bi₂Se₃ by over half.", "The gradients are those of the magnetic state, whose order, uneven filling of the orbitals or slight distortion can give a site a gradient or an asymmetry that the structure's symmetry forbids.", "The remaining notes are on the crystal's structure and ground state.", "A partly filled 5f shell has several states in r²SCAN, and a calculation can end in one that is up to 0.1 eV per atom above the lowest, with another gap and another ranking of the magnetic orders.", "The ground state's moments on neptunium are the spins alone, without the orbital moments that spin–orbit coupling brings. The real moments on neptunium, and their order, may be quite different, or they may vanish.", "r²SCAN puts the filled 5f levels of neptunium too high and the empty ones too low, so the real gap may be much wider than r²SCAN's.", "r²SCAN+rVV10 can choose the wrong magnetic order, or give one to a crystal that really has none."], "structure": {"cell": {"a": 6.862, "b": 11.864, "c": 8.456, "beta": 105.34}, "sites": [["Cs", "4g", 0, 0.1647, 0], ["Mg", "2c", 0, 0, 0.5], ["Np", "4h", 0, 0.3336, 0.5], ["S", "4i", 0.272, 0, 0.3253], ["S", "8j", 0.2237, 0.1663, 0.6763]], "relaxed_in": "r²SCAN+rVV10", "starting_structure": "a calculated one from the Alexandria database"}, "values": {"sites": {"Np": {"isomer_shift_mm_per_s": -4, "quadrupole_coupling_mm_per_s": null}}}, "ground_state": {"method": "r²SCAN+rVV10", "program": "dft", "energy_above_hull_meV_per_atom": 0, "magnetic_order": "antiferromagnetic"}, "notes_on_the_results": {"notes": ["At Np the calculation gives a quadrupole coupling eQVzz of +34.47 mm/s, from Vzz = +17.6 at 56° to its shortest bond (to S) and η = 0.03, with Vzz in 10²¹ V/m².", "No quadrupole coupling is given as a value, since the f shell may be partly filled, and this calculation can't be relied on for which of its orbitals are filled.", "No hyperfine field is given, since at Np it usually comes mostly from the 5f electrons' orbital moment, which needs spin–orbit coupling."]}, "run_times": {"this_property": ["r²SCAN+rVV10 single point with electric field gradients (22 atoms, 64 k-points, spin-polarised, 800 eV cutoff): 9.0 min on 32 vCPUs (AMD EPYC)."]}}